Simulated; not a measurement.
{"formula": "MgRuPtAl", "space_group": "F-43m", "property": "Mössbauer parameters", "of": {"nucleus": "99Ru"}, "method": {"name": "r²SCAN", "program": "dft", "known_error": "In our tests its isomer shifts missed 11 measured ones by 0.06 mm/s on average, of a range of 1.9."}, "notes": ["The parameters are for atoms at rest. Velocities are for the γ ray of 89.4 keV.", "The isomer shift is against Ru metal, from the density at the nucleus by a straight line that is fitted to the measured shifts of 11 sites. Four of those are complex ions, which we calculated in salts of our own choice.", "The values leave out spin–orbit coupling."], "structure": {"cell": {"a": 6.088}, "sites": [["Mg", "4a", 0, 0, 0], ["Ru", "4c", 0.25, 0.25, 0.25], ["Pt", "4d", 0.75, 0.75, 0.75], ["Al", "4b", 0.5, 0.5, 0.5]], "relaxed_in": "r²SCAN", "starting_structure": "a calculated one from the Alexandria database"}, "values": {"sites": {"Ru": {"isomer_shift_mm_per_s": -0.58, "quadrupole_coupling_mm_per_s": 0}}}, "ground_state": {"method": "r²SCAN", "program": "dft", "energy_above_hull_meV_per_atom": 75, "magnetic_order": "none"}, "notes_on_the_results": {"notes": ["By Löwdin's projections, Ru's d orbitals hold 7.85 electrons. These counts move charge from anions to cations, so they compare only between sites with like neighbours, and to about 0.03 electron."]}, "run_times": {"this_property": ["r²SCAN single point with electric field gradients, 2 runs (4 atoms): 13 s (19×19×19 k-mesh) and 25 s (26×26×26 k-mesh) on 4 vCPUs (AMD EPYC).", "r²SCAN single point (4 atoms, 16×16×16 k-mesh): 10 s on 4 vCPUs (AMD EPYC).", "Together these used 3.2 vCPU-minutes."]}}